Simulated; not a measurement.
{"formula": "CaRh3O4", "space_group": "Pm-3n", "property": "magnetic moments under pressure", "method": {"name": "r²SCAN, from cells of slightly less and more volume with the shape and atoms relaxed, at 0 K", "program": "dft", "known_error": "In our tests of r²SCAN on three strongly magnetic metals, the net moment's fall with pressure was within 12% of the measured one in two of them, but three times too small in YFe₂, and in 29 crystals whose d ln m/d ln V was 1 or more, another meta-GGA found no magnetic order in half, and typically differed by a factor of two in the rest."}, "notes": ["The remaining notes are on the crystal's structure and ground state.", "Without a U, r²SCAN can turn an insulating oxide or halide with moments into a metal.", "r²SCAN can give a metal moments that are too large, or that the real one lacks, and can choose the wrong order."], "caution": "Some of these results are doubtful; see the notes after them.", "structure": {"cell": {"a": 5.685}, "sites": [["Ca", "2a", 0, 0, 0], ["Rh", "6c", 0.25, 0, 0.5], ["O", "8e", 0.25, 0.25, 0.25]], "relaxed_in": "r²SCAN", "starting_structure": "a calculated one from the Alexandria database"}, "values": {"log_moment_slope_with_log_volume": null, "hydrostatic_bulk_modulus_GPa": 213}, "ground_state": {"method": "r²SCAN", "program": "dft", "energy_above_hull_meV_per_atom": 39, "magnetic_order": "ferromagnetic", "kind_of_order_is_decided_in_this_method": false}, "notes_on_the_results": {"notes": ["With 2% less and more volume (steps of 0.02 in ln V), and the shape and atoms relaxed, in the same magnetic order, the pressure changes by +4.46 and −4.06 GPa, which is a bulk modulus of 213 GPa.", "The integral of the spin density's size, which is 0.14 μB per atom, changes by −3.42% when squeezed and by +2.01% when stretched. Those make no single slope, as where the spin state changes. The squeezed side alone gives a d ln m/d ln V of 1.71 and the stretched side 1.00, and neither counts as a result.", "The remaining notes are on the crystal's structure and ground state.", "The magnetic order is undecided, since a rougher run with opposed spins, which are slight within the atomic spheres, ended near or below parallel spins and wasn't followed up."]}, "run_times": {"this_property": ["r²SCAN relaxation in a fixed cell, 3 runs (16 atoms, 500 k-points, spin-polarised, 1 step): 9 to 12 s each on 16 vCPUs (AMD EPYC), summing to 33 s."]}}